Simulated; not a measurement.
{"formula": "Ga7AlP8", "space_group": "F-43m", "property": "point defect", "of": {"defect": "Si on Ga's site", "site": ["Ga", "4a", 0, 0, 0]}, "method": {"name": "HSE06 supercell at one k-point, with the atoms held where r²SCAN left them after a search in PBEsol, and corrected for its size", "program": "VASP 6.6.1, with our DFT code for the band gap and the permittivities, and pydefect 0.10.1 for the correction", "known_error": "Twenty donors' levels were 0.13 eV from measured ones on average, but the eight deeper than 0.1 eV were 0.3 off and the worst 1.2."}, "notes": ["Only the nearest neighbours are listed, so longer bonds may be left out.", "The remaining notes are on the crystal's structure and ground state.", "The gap in r²SCAN is typically 20 to 30% too narrow, by our tests."], "caution": "Some of these results are doubtful; see the notes after them.", "structure": {"cell": {"a": 10.912}, "sites": [["Ga", "4a", 0, 0, 0], ["Ga", "24g", 0.0001, 0.25, 0.25], ["Al", "4b", 0.5, 0.5, 0.5], ["P", "16e", 0.375, 0.375, 0.375], ["P", "16e", 0.875, 0.875, 0.875]], "relaxed_in": "r²SCAN", "starting_structure": "an ordered model of a disordered alloy, made by putting other elements into a structure from the Materials Project or the Crystallography Open Database and relaxing it with the learned potential PET-OMat"}, "values": {"host_band_gap_eV": 2.27, "stable_charges": [1, 0], "transition_levels": [{"charges": "+1/0", "above_valence_band_eV": null, "below_conduction_band_eV": null}]}, "ground_state": {"method": "r²SCAN", "program": "our DFT code", "energy_above_hull_meV_per_atom": 2, "magnetic_order": "none"}, "notes_on_the_results": {"notes": ["Charges from +1 to −1 were calculated, in a supercell of 64 atoms whose images lie 10.9 Å apart. There, at one mean-value k-point, away from Γ, VASP relaxed ten defect structures with PBEsol, and then, with r²SCAN, the best at each charge that the defect held. A relaxation stops, often at its first step in the second functional, once it is predicted to gain under 4 meV more in the first or 8 meV in the second, and that gain is counted. One that runs out of steps may have up to 50 meV left. The size correction (after Kumagai and Oba) uses a static permittivity of 11.2. Of two sites it is on the one that is lowest at a charge of +1, by 0.02 eV in PBEsol. Its other charges were started only there, and on another site its levels may differ.", "VASP then ran HSE06 on three of the defect's structures and on the perfect cell, with the atoms held. Those are the states that were stable in r²SCAN or might become so, and the hybrid hasn't tested any other charge. The valence-band top is the perfect cell's highest level, moved by r²SCAN's step from its k-point to the true top, and the gap of 2.3 eV is HSE06's by our DFT code.", "A carrier is widely spread in the hybrid. In so small a cell its exchange with itself and the size correction then make its level too deep, so that isn't settled.", "As the Fermi level rises through the gap, the defect's charge goes from +1 to 0. (+1/0) isn't settled, and came out 2.17 eV above the valence-band top and 0.10 eV below the conduction-band bottom. No negative state was found to be stable in the gap (though the crossing (0/−1) lies only 0.38 eV inside the conduction band).", "Counting from the valence-band top, the study from r²SCAN's energies, in the same gap, has (+1/0) shallow, about 0.037 eV from the conduction-band bottom by a hydrogen-like model.", "At a charge of +1, it has 4 P at 2.28 Å, where Ga had 4 P at 2.36 Å. At a charge of 0, with one unpaired electron, it has 4 P at 2.28 to 2.31 Å, where Ga had 4 P at 2.36 Å.", "At a charge of 0 a carrier has a wide orbital, which in so small a cell gains up to 0.10 eV too much by exchange with itself, so it may be bound that much less."]}, "run_times": {"this_property": ["Our DFT code, r²SCAN single point (16 atoms, 3×3×3 k-mesh): 6 s on 4 vCPUs (AMD EPYC).", "Our DFT code, HSE06 single point with band energies (16 atoms, 3×3×3 k-mesh, bands at 2 k-points): 29 s on 16 vCPUs (AMD EPYC).", "Our DFT code, r²SCAN single point with band energies (16 atoms, 4×4×4 k-mesh, bands at 4 k-points): 12 s on 4 vCPUs (AMD EPYC).", "Our DFT code, r²SCAN DFPT Γ-point phonons, permittivity and Born charges with their ground state (16 atoms, 4×4×4 k-mesh, 4×4×4 k-mesh for the density and further k-points of its own for the field's response): 49 s on 16 vCPUs (AMD EPYC).", "pydefect, finite-size charge corrections, 11 runs: 2 to 3 s each on 4 vCPUs, summing to 23 s.", "Its runs, timed or not, include those on the perfect crystal, and the semilocal search for the defect's structures."]}}